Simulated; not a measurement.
{"formula": "TiNb2Sn", "space_group": "P4/mmm", "property": "orbital make-up of the electronic states", "method": {"name": "r²SCAN, with Löwdin's projections of the states", "program": "our DFT code", "known_error": "In our tests on 61 crystals, our DFT code and VASP agreed within 0.05 eV on a centre and 1 point on a share nine times in ten, but another choice of orbitals often changes a share by 10 to 60% of itself, and typically moves a centre by 0.1 eV, or by 0.3 for an early metal's d and 0.7 for a metal's p."}, "notes": ["Our DFT code projects the states on free atoms' orbitals, made orthogonal by Löwdin's method, and our own script averages over energy, so counts and shares are approximate.", "A shell's centre is the mean energy of the middle 80% of its filled states, over all its element's atoms, and its marks are the means around their 10% and 90% points. Its count includes its share of the bonds, so a formally empty shell has one too.", "Energies are from the Fermi level, and states are counted down to −17 eV. A shell may have gaps between its marks, so its centre is a mean and needn't be a level. Weight in a distant band can pull a mark far out, and the centre too.", "Densities of states are of both spins, and are converged to about 5%, except beside narrow peaks and in dips. Those at the Fermi level are averaged over about 0.1 eV, so beside a steep edge they take in its tail.", "The rest of the states lies in shells that aren't named, such as most elements' outer s, or in no orbital, as between the atoms. Most metals' empty p shells aren't projected on, so their neighbours' counts and shares take in part of that weight.", "These states are calculated without spin–orbit coupling, which would split Sn 5p."], "values": {"filled_shells": {"Ti 3d": {"electrons_per_atom": 2.9, "centre_eV": -1.51, "lower_mark_eV": -3.8, "upper_mark_eV": -0.3}, "Nb 4d": {"electrons_per_atom": 4.4, "centre_eV": -1.9, "lower_mark_eV": -4.2, "upper_mark_eV": -0.5}, "Sn 5s": {"electrons_per_atom": 1.2, "centre_eV": -8.54, "lower_mark_eV": -9.3, "upper_mark_eV": -6.4}, "Sn 5p": {"electrons_per_atom": 3.0, "centre_eV": -3.36, "lower_mark_eV": -4.9, "upper_mark_eV": -1.4}}, "states_at_the_fermi_level_per_eV_per_atom": 0.68, "mean_states_per_eV_per_atom_in_ranges_from_the_fermi_level": {"−1.5 to 0 eV": 0.99, "−0.3 to 0 eV": 0.81, "0 to 0.3 eV": 0.7, "0 to 1.5 eV": 0.78}, "shares_at_the_fermi_level_percent": {"Nb 4d": 50, "Ti 3d": 38, "Sn 5p": 4, "the rest": 7}, "states_at_the_fermi_level_per_eV_per_atom_of_its_element": {"Ti 3d": 1.04, "Nb 4d": 0.68, "Sn 5s": 0.003, "Sn 5p": 0.11}}, "structure": {"cell": {"a": 4.009, "c": 4.559}, "sites": [["Ti", "1a", 0, 0, 0], ["Nb", "2e", 0, 0.5, 0.5], ["Sn", "1c", 0.5, 0.5, 0]], "relaxed_in": "r²SCAN", "starting_structure": "a calculated one from the Alexandria database"}, "ground_state": {"method": "r²SCAN", "program": "our DFT code", "energy_above_hull_meV_per_atom": 48, "magnetic_order": "none"}, "notes_on_the_results": {"notes": ["Within 1.5 eV of the Fermi level the density of states, per eV and atom and averaged over about 0.1 eV, is highest (1.49) at +1.45 eV. Within 1.5 eV of the Fermi level it is lowest (0.44) at +0.75 eV.", "The remaining notes are on the crystal's structure and ground state.", "Another structure of this formula, one from OQMD in space group Ama2, lies 10 meV per atom below the crystal."]}, "run_times": {"this_property": ["Our DFT code, r²SCAN single point with density of states (4 atoms, 648 k-points, 3,840-point k-mesh for the density of states): 29 s on 4 vCPUs (Intel Xeon)."]}}